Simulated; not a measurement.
{"step": "WOF4* → WOF3* + F*", "covered_by": "N(CH3)2*, 4 in the cell, or 3.2 a nm²", "face": "tetragonal WSi₂(112)", "about": "Part of a network of reactions for the thermal atomic layer deposition of WSi2 on itself. The slab was cut from the crystal at rev-vdW-DF2's lattice (a = 3.226, c = 7.858 Å), and is 8.4 Å thick, with its lowest 57% of atoms held and Si outermost. In rev-vdW-DF2 it had the lowest surface energy of 19 endings of 9 low-index faces that aren't polar, each in its smallest cell, at chemical potentials midway between those of the film's equilibria with its two neighbouring solids. In rev-vdW-DF2's tests of this slab with Cl, CO and an adatom, a finer k-mesh than the energies' moved an energy of adsorption by up to 0.005 eV (0.3%), a wider cell (where the site was the same) by 0.04 eV (2.4%), and more held layers by 0.09 eV (5.5%), where the percentages are of those energies' mean size. Its outer atoms shift off their symmetric places, in patterns that lie within 0.02 eV a cell of one another. The film is taken to be this form of the crystal, though it may grow in another, or be amorphous.", "method": "Plane-wave PAW DFT in our DFT code. rev-vdW-DF2 made the structures and vibrations, from starts that learned potentials proposed, and r²SCAN+rVV10, optB88-vdW and RPBE are single points on those structures. optB88-vdW is close kin to rev-vdW-DF2, so their agreement shows little. RPBE has no dispersion, so it binds large fragments too weakly, to the slab and to each other. A star marks what is adsorbed. Energies are electronic, with no zero-point energy unless they say so. PET-MAD ran with D3 dispersion. The slab is W24Si60, with its lowest 48 atoms held, in a cell of 1.24 nm² by 27.5 Å, with a dipole correction. Its k-mesh is 2×2 shifted for structures and 3×3 for energies, which are extrapolated from a Gaussian smearing of 0.2 eV. Each energy had a search for lower electronic states. rev-vdW-DF2's also tested for a magnet, and the other methods have spin only where it found one. In a bond or a structure the slab's atoms are marked (s) and the layer's (l), and z is from the slab's highest atom under the layer alone. Atoms count as bonded within 1.22 times the sum of their covalent radii plus 0.1 Å, and hollows of different stacking aren't told apart. Wavenumbers are with the slab held still, so by the reduced mass the stretch of a bond to one of its atoms is too low, by up to about half where that atom is much the lighter. The layer is held still too, so the stretch of a heavy atom's bond to one of its light atoms can be several times too low. The layer's copies are spectators, and whatever the equation names is added to them. Every structure has that same count, which stay whole on the slab but are arranged anew, and its energy is taken against the layer alone, as its own search arranged it, which needn't be the lowest way. What is added can squeeze the spectators into the rest of a small cell, which can cost more than on a wide face at this coverage. Only a metal atom that is added, bare or in a complex, may bond to spectators, and not if one of its ligands is their like. Any other bond to one counts as another species, and so as another step. Whether such a layer would form, or last at a process's temperature, isn't tested here. Each reactant and product is at its lowest found, in a cell of its own with the whole layer. But WOF4* was sought by landing the free molecule, so a lower form may lie behind a barrier. A path may pass through such a form, and the values still count from the given one.", "the_layer_alone_in_rev-vdW-DF2": {"copies_by_their_bonds": {"N to 1 Si": 4}}, "search": "The learned potential PET-MAD began 18 scans and 40 guesses with the bonds half made, tried tops in 80 further arrangements of the spectators, and refined the lowest. DFT tried 1 of its lowest paths, and a lower one may exist. Moves between sites, of the spectators too, are taken to be faster than the step.", "known_errors": ["Against 15 barriers of small molecules on Ru, Rh, Ir and NiAl, derived from measurements (three are those of functionals that match molecular beams, one of them RPBE), the mean absolute error was 0.41 eV (46% of the mean size) in rev-vdW-DF2, 0.50 (55%) in r²SCAN+rVV10, 0.35 (39%) in optB88-vdW and 0.16 (18%) in RPBE. On average rev-vdW-DF2 put the 7 from the gas 0.56 eV (77%) too low, the 5 splittings on the surface 0.29 eV (31%) too low and the 3 recombinations 0.28 eV (22%) too high. In rev-vdW-DF2, 29 differences between them of over 0.2 eV (0.87 on average) were 58% off, and 86% had the right sign. So rev-vdW-DF2 missed our pass mark (0.2 eV and 25%, with differences under 50% off and 85% right in sign). RPBE met it. Trends between faces are barely tested. No measured case had a halogen, a precursor or a large ligand, or was on Mo or a silicide.", "In all 26 whole reactions that were checked against tabulated enthalpies (of metal halides, carbonyls and RuO₄), all four methods put the way from the gaseous precursor to the film too far uphill, by a mean 1.6 to 1.9 eV a molecule (47% to 57% of the mean size). Their spread doesn't show this error, and how it's shared among the steps is unknown.", "That check is of clean faces. Among spectators only two values were checked, water's binding among O on Ru and CO's barrier to burning among O on Rh (with 0.44 of a layer, against the measured 0.5), and the mean absolute error was 0.18 eV (20% of the mean size) in rev-vdW-DF2, 0.33 (37%) in r²SCAN+rVV10, 0.18 (21%) in optB88-vdW and 0.27 (30%) in RPBE. These are too few for a pass.", "A lower arrangement may exist. A fragment that is no step's reactant has seldom had such a start.", "Of 161 random states and tops on covered faces, a search twice as long from another seed found one lower by over 0.1 eV for 29 (18%), by 1.12 eV at most, and only a higher one for 25. It found one for 1 of the 2 that had none.", "In 14 random cases with no spin in the narrower cells, VASP's r²SCAN+rVV10 gave the saddles' heights over their two ends within 0.008 eV of this program's on average (1.0% of their mean size), and 0.04 eV at worst."], "outcome": "The top is a saddle that was converged on DFT's forces, with a negative curvature along its mode. DFT relaxations from its two sides gave the structures before and after it. Those could stop at 0.05 eV/Å, so either may be a shelf and no true minimum. It's the highest point of a path of several stages, not all of which DFT followed. An earlier saddle, 0.40 eV lower in rev-vdW-DF2, changes how the reactants are bound, and this top is from a further search that began beyond it.", "top_above_the_reactants_eV": {"covered": {"r²SCAN+rVV10": 0.65, "optB88-vdW": 0.48, "RPBE": 0.8}, "clean": {"rev-vdW-DF2": 0.03, "r²SCAN+rVV10": -0.23, "optB88-vdW": 0.07, "RPBE": 0.45}}, "top_above_the_free_molecule_eV": {"covered": {"optB88-vdW": -0.45, "RPBE": 1.02, "signs": "differ, but only by RPBE's"}, "clean": {"rev-vdW-DF2": -0.53, "r²SCAN+rVV10": -0.85, "optB88-vdW": -0.63, "RPBE": 0.43}}, "rise_of_the_top_from_the_clean_face_eV": {"r²SCAN+rVV10": 0.5, "optB88-vdW": 0.18, "RPBE": 0.59, "signs": "agree"}, "rates": {"about": "By transition-state theory, at kT/h over the highest in free energy of the top and the two sides, with no tunnelling, diffusion or count of equivalent paths. Where two fragments meet, a constant is per site, and is to be multiplied by both coverages. The adsorbate's atoms vibrate harmonically on a rigid slab, with imaginary modes and those under 50 cm⁻¹ raised to that, which understates the entropy of what is loosely bound. They leave out the layer's own vibrations and the entropy of its arrangements. The products apart have no energy here, so no rise to them is counted.", "°C": [200, 300, 400], "forward": {"rev-vdW-DF2_zero_point_change_to_the_top_eV": 0.0, "rev-vdW-DF2_prefactor_over_the_top_at_300_°C_per_s": "7.2e+11", "log10_rate_constant_per_s": {"rev-vdW-DF2": [6.2, 7.2, 7.9], "r²SCAN+rVV10": [5.0, 6.2, 7.0], "optB88-vdW": [6.8, 7.7, 8.3], "RPBE": [3.4, 4.9, 5.9], "range": [3.4, 2.8, 2.4], "range_without_RPBE": [1.8, 1.5, 1.3]}}, "from_the_gas": {"about": "Of an ideal gas that is trapped at every collision, and then either leaves or takes this step, on 15 sites a nm². It assumes a free way to where the path begins, which may be a ready hole in the layer, so the real chance may be orders of magnitude lower.", "collisions_per_site_and_s_at_10_Pa": [4900.0, 4400.0, 4100.0], "log10_chance_per_collision_if_the_way_in_is_free": {"rev-vdW-DF2": [-2.6, -2.8, -2.8], "r²SCAN+rVV10": [-0.7, -1.2, -1.5], "optB88-vdW": [-0.2, -0.5, -0.9], "RPBE": [-15.3, -13.2, -11.8], "range": [15.1, 12.7, 10.9], "range_without_RPBE": [2.4, 2.3, 1.9]}}}, "in_rev-vdW-DF2": {"apart": {"WOF4*": "O to 1 Si"}, "along_the_path": {"before": {"eV_against_the_top_on_the_structures_mesh": -0.52, "parting_W1–F4_Å": 1.91, "bonded": "O to 1 Si"}, "top": {"eV_against_the_top_on_the_structures_mesh": 0.0, "parting_W1–F4_Å": 2.49, "bonded": "F to 1 Si; O to 1 Si"}, "after": {"eV_against_the_top_on_the_structures_mesh": -0.13, "parting_W1–F4_Å": 3.25, "bonded": "F to 1 Si; O to 1 Si"}}, "at_the_top": {"bonds_to_the_slab_Å": {"F4–Si(s)": [1.74], "O6–Si(s)": [1.73]}, "own_bonds_Å": {"W1–F2": 1.85, "W1–F3": 1.87, "W1–F4": 2.49, "W1–F5": 1.88, "W1–O6": 1.82}, "bader_charge_e": -1.6, "bader_charges_e": {"W1": 2.42, "F2": -0.61, "F3": -0.63, "F4": -0.87, "F5": -0.64, "O6": -1.28}, "work_function_eV": {"the_layer_alone": 3.76, "with_it": 4.39}, "moment_of_the_cell_μB": 0.29, "wavenumbers_cm-1": "68i 27 55 63 93 104 118 182 208 220 241 281 367 396 604 638 669 794", "to_the_nearest_spectators_Å": ["F5–H(l) 2.67", "F4–H(l) 2.80", "W1–H(l) 3.02"], "structure_Å": "W1 0.00 0.00 3.08; F2 1.06 -0.89 4.31; F3 -1.45 0.01 4.27; F4 -1.83 -0.25 1.41; F5 -0.46 1.71 2.44; O6 0.92 -0.53 1.61; Si(s) -1.64 -0.07 -0.31; Si(s) 1.03 -0.65 -0.12; H(l) -0.56 4.31 1.83; H(l) -4.06 0.76 2.78; H(l) -0.39 -2.72 1.84"}}, "notes": ["On the clean face, the saddle's mode hardly changes the reacting W–F distance, so it's mainly another motion, such as a turn, a slide or an approach to the slab.", "Where a top lies below the reactants or the products, the barrier is only the rise to the higher of those.", "In RPBE the reactant lies above the free molecule at this structure, so barriers and rates from that state mean little there."], "doubts": ["The barrier to getting through the layer from the gas has no estimate here, and may be what limits this step."], "run_times": ["a search for a fragment's layers with the learned potential PET-MAD (165 atoms): 5,395 s on 16 vCPUs (AMD EPYC).", "anneals by molecular dynamics, and relaxations with a learned potential, and not DFT (120 atoms): 59 s on one shared H100.", "relaxations with a learned potential, and not DFT (120 atoms): 2 s on one shared H100.", "rev-vdW-DF2 relaxation of a slab in our DFT code, 5 runs (120 atoms): 261 to 315 s each on 16 vCPUs (AMD EPYC, Intel Xeon).", "rev-vdW-DF2 single point on a slab in our DFT code, with a search for lower electronic states, 3 runs (120 atoms): 23 to 436 s each on 16 vCPUs (AMD EPYC, Intel Xeon).", "a search for a fragment's poses with the learned potential PET-MAD (90 atoms): 1,081 s on 16 vCPUs (AMD EPYC).", "a search for a step's saddles with the learned potential PET-MAD, 3 runs (90 to 126 atoms): 2,298 to 5,604 s each on 16 vCPUs (AMD EPYC, Intel Xeon).", "a search for a fragment's poses among spectators with the learned potential PET-MAD (126 atoms): 509 s on 16 vCPUs (AMD EPYC).", "rev-vdW-DF2 search for a saddle and its ends in our DFT code, with the learned potential PET-MAD choosing the steps, 2 runs (126 atoms): 1,395 to 2,423 s each on 16 vCPUs (Intel Xeon).", "r²SCAN+rVV10 single point on a slab in our DFT code, with a search for lower electronic states (120 atoms): 355 s on 16 vCPUs (Intel Xeon).", "optB88-vdW single point on a slab in our DFT code, with a search for lower electronic states (120 atoms): 110 s on 16 vCPUs (Intel Xeon).", "RPBE single point on a slab in our DFT code, with a search for lower electronic states (120 atoms): 39 s on 16 vCPUs (AMD EPYC).", "rev-vdW-DF2 single point on a slab in our DFT code, with a search for lower electronic states (126 atoms): 479 s on 32 vCPUs (AMD EPYC).", "r²SCAN+rVV10 single point on a slab in our DFT code, with a search for lower electronic states (126 atoms): 354 s on 32 vCPUs (AMD EPYC).", "optB88-vdW single point on a slab in our DFT code, with a search for lower electronic states (126 atoms): 417 s on 32 vCPUs (AMD EPYC).", "RPBE single point on a slab in our DFT code, with a search for lower electronic states (126 atoms): 249 s on 32 vCPUs (AMD EPYC).", "rev-vdW-DF2 force constants of an adsorbate by finite differences in our DFT code (126 atoms): 1,354 s on 16 vCPUs (Intel Xeon)."]}